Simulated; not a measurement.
{"material": "amorphous SiO₂/largely crystalline HfO₂ with an oxide layer of 50% Ba and 50% Tl", "family": "dipole layers between amorphous silica and largely crystalline hafnia", "design": {"dopant": "Tl", "codopant": "Ba", "share": 50}, "added_cations_1e14_per_cm2": {"Ba": 3.63, "Tl": 3.63}, "method": "Learned potentials made this structure. NEP89 quenched the two films, and PET-MAD relaxed them, and then, with every mass set to 25 u, melted the middle of the stack at 5000 K, held it at 3200 K for 4.5 ps, cooled it to 1400 K in 9 ps and then to 100 K, and relaxed it. r²SCAN at 500 eV (PAW, Γ point, dipole correction) then relaxed it for up to 12 steps, towards 0.12 eV/Å. Atoms tagged 0 stayed where the potentials put them, and those tagged 2 moved as one body. The undoped stacks' and crystalline oxides' values were calculated beforehand in the DFT code, with the same PAW files. A threshold shift is the vacuum step of a blank, which is the same stack with a layer of HfO₂, less this stack's.", "check_against_measurements": "This method missed its check: for six elements, differences between mean shifts were 0.32 V off, where 0.25 was allowed and predicting no change gives 0.44. That supports a large change's direction, and not its size. The other quantities are unchecked. No measured shift was compared for Ba. No measured shift was compared for Tl.", "limits": "There is no silicon channel, gate metal or fixed charge, and the layer was put at the interface by hand. The potentials have no explicit long-range electrostatics. PET-MAD's energies favour large dipoles more than r²SCAN's do, so it probably exaggerates differences between layers. The slab's free faces can set its gap. The melt's height is fixed by an assumed volume for each oxide, which the added thickness mostly repeats.", "note": "This is one small glass. Its step scatters from glass to glass by 0.6 to 1.2 V, depending on the layer, so only the mean of many is a prediction. A state's shares are as the DFT code divides it among the atoms, and another division would give other shares.", "zero_of_the_shifts": "The blank only adds HfO₂ to HfO₂, which should shift nothing, yet its vacuum step lies 0.26 ± 0.05 V from that of the stack with no layer, for an unknown cause. So the zero of these shifts is unsure by about that much, and those from the blank were mostly more negative than the measured ones.", "threshold_shift_of_all_cells_V": {"mean": -1.198, "standard_error": 0.087, "cells": 123, "mean_from_the_stack_with_no_layer": -0.944}, "r2SCAN": {"vacuum_step_hafnia_less_silica_eV": -0.757, "slab_gap_eV": 2.78, "highest_filled_state_shares": {"Si": 0.02, "O": 0.58, "Hf": 0.02, "Tl": 0.36, "Ba": 0.01}, "lowest_empty_state_shares": {"Si": 0.01, "O": 0.3, "Hf": 0.04, "Tl": 0.57, "Ba": 0.08}, "threshold_shift_V": -0.843, "largest_force_left_eV_per_angstrom": 0.286, "dopants": {"Ba": {"effective_coordination_number": 4.66, "oxygen_bond_angstrom": 2.708, "share_of_its_oxygens_on_Si": 0.61, "share_of_its_oxygens_on_Hf": 0.39}, "Tl": {"effective_coordination_number": 3.6, "oxygen_bond_angstrom": 2.597, "share_of_its_oxygens_on_Si": 0.31, "share_of_its_oxygens_on_Hf": 0.69}}, "Si_O_Si_bridges": 45, "oxygens_on_one_Si": 6, "O_O_bonds": 0}, "structure_from_the_learned_potentials": {"cell_angstrom": [10.5, 10.5, 29.0], "elements": "Si Si Si Si O Si O O O O O O O O Si O Si O O O O Si Si O Si O Si Si O Si O Si O O Si O O Si Si O Si O O O Si O Si O O O O O O O O Si O O O Si O O O O O O Si O O O Si O O O O Hf Hf Hf O O Hf O Hf O Hf O O Hf O O Hf Hf O O Hf Hf O O Hf Hf O O O O Hf O O Hf O Hf O O Hf O O O O O O O Hf O O O O Hf Hf O O O O O Hf Hf O O O O O O O O Hf Hf O Tl Tl Tl O Ba Ba O O O Ba Ba O Tl", "tags": "10110101010010101001100110010000001010010001110011011111001011010101111012222222211112211112212111111122111221212121221211121121221112221212222211111111111111", "positions_angstrom": [[5.324, 1.152, 10.909], [0.029, 0.477, 6.074], [3.093, 2.536, 12.65], [1.336, 0.869, 9.646], [0.359, 4.674, 5.435], [9.094, 1.685, 10.191], [9.82, 3.483, 7.457], [8.817, 1.56, 11.779], [0.684, 6.24, 7.645], [8.091, 10.478, 13.902], [0.181, 1.954, 5.423], [3.672, 9.9, 7.726], [9.997, 7.467, 9.979], [10.15, 7.222, 5.446], [4.872, 3.814, 9.336], [7.643, 7.976, 5.524], [10.351, 6.13, 9.07], [6.54, 6.491, 7.322], [8.519, 3.264, 5.154], [4.888, 10.474, 9.897], [0.836, 8.688, 11.863], [5.299, 6.483, 8.334], [2.772, 0.63, 7.125], [2.593, 2.075, 14.09], [8.064, 0.18, 12.338], [7.267, 3.893, 7.376], [9.726, 9.904, 8.595], [3.807, 5.114, 11.761], [4.418, 3.445, 7.826], [9.18, 8.419, 5.951], [9.658, 9.838, 5.275], [4.358, 3.107, 6.255], [4.987, 6.878, 5.243], [2.139, 1.494, 8.353], [1.038, 4.495, 11.557], [1.559, 10.446, 6.283], [6.564, 0.516, 11.724], [0.732, 6.16, 6.015], [6.57, 6.749, 5.734], [5.177, 7.968, 8.986], [3.713, 6.039, 5.906], [9.44, 8.628, 7.57], [3.912, 6.239, 7.51], [4.189, 1.535, 11.977], [4.162, 9.236, 9.15], [5.002, 6.117, 11.949], [8.556, 4.02, 8.331], [9.779, 0.637, 7.519], [5.635, 2.538, 10.044], [9.264, 7.071, 12.56], [2.232, 6.563, 5.513], [0.16, 1.921, 9.932], [5.743, 5.216, 9.28], [8.802, 9.384, 11.612], [8.39, 3.09, 9.668], [9.847, 8.121, 11.514], [7.074, 5.351, 5.083], [8.817, 5.601, 8.654], [1.867, 3.057, 11.679], [9.993, 3.36, 5.846], [0.57, 5.031, 10.041], [2.087, 0.396, 10.993], [3.708, 4.437, 5.558], [0.681, 9.894, 9.247], [3.584, 1.677, 6.166], [2.236, 5.588, 12.031], [7.146, 3.866, 5.752], [3.693, 4.32, 10.309], [2.97, 8.65, 10.086], [8.635, 0.242, 9.527], [2.296, 9.302, 11.438], [5.812, 2.971, 5.522], [2.718, 8.589, 18.991], [0.681, 6.672, 23.864], [7.685, 6.671, 23.857], [4.184, 0.052, 22.386], [5.934, 2.717, 23.487], [7.684, 0.054, 22.388], [5.934, 4.188, 22.094], [9.436, 6.716, 21.901], [9.433, 2.716, 23.493], [4.204, 2.924, 20.0], [4.101, 4.436, 18.418], [7.643, 0.398, 20.191], [0.864, 9.677, 18.32], [5.935, 6.715, 21.901], [9.434, 4.188, 22.102], [5.345, 7.135, 16.704], [0.608, 9.132, 16.468], [4.164, 5.842, 20.042], [4.162, 9.811, 18.252], [7.684, 5.302, 22.384], [7.68, 3.864, 23.914], [0.628, 5.562, 20.301], [0.684, 5.304, 22.389], [7.689, 4.255, 18.629], [2.565, 3.206, 18.122], [9.181, 2.991, 18.104], [0.599, 4.236, 18.251], [2.441, 1.786, 19.726], [0.505, 3.977, 16.345], [9.736, 0.375, 18.206], [2.43, 1.468, 21.904], [2.433, 9.44, 22.103], [9.392, 1.601, 19.742], [0.787, 0.322, 20.257], [4.27, 5.438, 16.575], [0.682, 0.054, 22.389], [5.936, 1.465, 21.904], [6.182, 6.963, 19.859], [2.43, 6.719, 21.906], [6.328, 5.888, 18.167], [4.184, 5.303, 22.385], [4.23, 8.882, 16.406], [4.186, 6.669, 23.859], [6.719, 7.217, 15.43], [9.433, 9.439, 22.098], [4.185, 3.862, 23.912], [4.202, 0.306, 20.192], [5.935, 9.437, 22.097], [5.912, 1.738, 19.768], [5.388, 8.228, 18.587], [7.67, 5.493, 20.303], [0.683, 1.422, 23.864], [5.913, 3.328, 18.104], [9.406, 6.787, 19.832], [2.434, 2.716, 23.489], [0.65, 2.813, 19.766], [7.682, 9.113, 23.914], [0.681, 9.114, 23.915], [7.848, 8.03, 19.759], [5.664, 0.68, 18.019], [2.202, 6.861, 19.772], [2.432, 7.967, 23.491], [4.184, 9.111, 23.913], [0.684, 3.865, 23.917], [3.217, 9.177, 12.721], [7.684, 1.422, 23.863], [0.369, 8.006, 19.39], [4.183, 1.42, 23.858], [2.434, 4.189, 22.1], [9.433, 1.468, 21.907], [5.934, 7.965, 23.487], [9.433, 7.966, 23.487], [2.173, 5.682, 18.214], [5.523, 8.281, 12.842], [7.71, 9.622, 17.863], [9.777, 2.038, 15.73], [10.293, 4.433, 12.526], [2.42, 10.136, 14.92], [7.953, 5.014, 11.97], [2.461, 0.509, 18.031], [7.623, 2.885, 20.072], [9.361, 5.557, 18.259], [2.272, 4.785, 14.932], [8.974, 8.289, 14.911], [3.994, 3.919, 12.904], [5.928, 1.866, 15.874]]}, "structure_after_r2SCAN": {"cell_angstrom": [10.5, 10.5, 29.0], "elements": "Si Si Si Si O Si O O O O O O O O Si O Si O O O O Si Si O Si O Si Si O Si O Si O O Si O O Si Si O Si O O O Si O Si O O O O O O O O Si O O O Si O O O O O O Si O O O Si O O O O Hf Hf Hf O O Hf O Hf O Hf O O Hf O O Hf Hf O O Hf Hf O O Hf Hf O O O O Hf O O Hf O Hf O O Hf O O O O O O O Hf O O O O Hf Hf O O O O O Hf Hf O O O O O O O O Hf Hf O Tl Tl Tl O Ba Ba O O O Ba Ba O Tl", "tags": "10110101010010101001100110010000001010010001110011011111001011010101111012222222211112211112212111111122111221212121221211121121221112221212222211111111111111", "positions_angstrom": [[5.299, 1.175, 10.914], [0.029, 0.477, 6.074], [3.031, 2.555, 12.629], [1.329, 0.868, 9.638], [0.359, 4.674, 5.435], [9.091, 1.673, 10.177], [9.82, 3.483, 7.457], [8.898, 1.44, 11.762], [0.684, 6.24, 7.645], [8.182, 10.303, 13.791], [0.181, 1.954, 5.423], [3.672, 9.9, 7.726], [10.008, 7.354, 10.055], [10.15, 7.222, 5.446], [4.861, 3.813, 9.338], [7.643, 7.976, 5.524], [10.358, 6.101, 9.051], [6.54, 6.491, 7.322], [8.519, 3.264, 5.154], [4.842, 10.483, 9.922], [0.737, 8.769, 11.843], [5.299, 6.483, 8.334], [2.772, 0.63, 7.125], [2.423, 2.062, 14.026], [8.051, 0.082, 12.25], [7.267, 3.893, 7.376], [9.726, 9.904, 8.595], [3.764, 5.114, 11.778], [4.418, 3.445, 7.826], [9.18, 8.419, 5.951], [9.658, 9.838, 5.275], [4.358, 3.107, 6.255], [4.987, 6.878, 5.243], [2.139, 1.494, 8.353], [1.025, 4.477, 11.396], [1.559, 10.446, 6.283], [6.574, 0.59, 11.699], [0.732, 6.16, 6.015], [6.57, 6.749, 5.734], [5.168, 7.975, 8.975], [3.713, 6.039, 5.906], [9.44, 8.628, 7.57], [3.912, 6.239, 7.51], [4.169, 1.58, 11.985], [4.151, 9.237, 9.16], [5.003, 6.067, 11.917], [8.556, 4.02, 8.331], [9.779, 0.637, 7.519], [5.63, 2.539, 10.028], [9.228, 7.11, 12.683], [2.232, 6.563, 5.513], [0.151, 1.918, 9.895], [5.741, 5.214, 9.278], [8.67, 9.279, 11.422], [8.387, 3.09, 9.672], [9.779, 8.084, 11.551], [7.074, 5.351, 5.083], [8.817, 5.601, 8.654], [1.824, 3.04, 11.616], [9.993, 3.36, 5.846], [0.627, 4.928, 9.868], [2.061, 0.397, 10.997], [3.708, 4.437, 5.558], [0.68, 9.887, 9.239], [3.584, 1.677, 6.166], [2.17, 5.591, 11.915], [7.146, 3.866, 5.752], [3.69, 4.294, 10.321], [2.953, 8.644, 10.095], [8.609, 0.259, 9.475], [2.255, 9.29, 11.435], [5.812, 2.971, 5.522], [1.323, 9.347, 18.615], [-0.758, 7.438, 23.393], [6.246, 7.438, 23.386], [2.746, 0.819, 21.915], [4.495, 3.484, 23.016], [6.245, 0.821, 21.917], [4.495, 4.954, 21.623], [7.997, 7.483, 21.43], [7.994, 3.484, 23.022], [2.745, 3.676, 19.519], [2.681, 5.18, 17.984], [6.232, 1.157, 19.709], [-0.511, 10.398, 17.943], [4.496, 7.482, 21.43], [7.996, 4.955, 21.631], [3.891, 7.822, 16.266], [-0.605, 9.589, 16.187], [2.728, 6.584, 19.612], [2.736, 10.544, 17.765], [6.246, 6.069, 21.912], [6.241, 4.632, 23.443], [-0.823, 6.293, 19.813], [-0.755, 6.071, 21.918], [6.243, 4.986, 18.158], [1.15, 3.95, 17.548], [7.767, 3.76, 17.632], [-0.824, 5.023, 17.739], [1.016, 2.542, 19.24], [-0.958, 4.878, 15.821], [8.374, 1.145, 17.67], [0.992, 2.235, 21.433], [0.994, 10.207, 21.632], [7.972, 2.344, 19.259], [-0.672, 1.093, 19.8], [2.873, 6.1, 16.112], [-0.757, 0.822, 21.918], [4.497, 2.232, 21.432], [4.762, 7.72, 19.4], [0.991, 7.486, 21.434], [4.834, 6.587, 17.748], [2.745, 6.07, 21.914], [2.769, 9.546, 15.979], [2.747, 7.436, 23.388], [5.435, 7.899, 15.18], [7.994, 10.206, 21.626], [2.746, 4.629, 23.441], [2.78, 1.067, 19.722], [4.496, 10.204, 21.626], [4.49, 2.464, 19.288], [3.962, 8.96, 18.122], [6.259, 6.241, 19.826], [-0.756, 2.189, 23.393], [4.487, 4.033, 17.674], [7.976, 7.532, 19.366], [0.995, 3.483, 23.018], [-0.757, 3.568, 19.244], [6.244, 9.88, 23.443], [-0.758, 9.881, 23.444], [6.429, 8.77, 19.243], [4.263, 1.371, 17.565], [0.779, 7.603, 19.331], [0.994, 8.734, 23.02], [2.746, 9.878, 23.442], [-0.755, 4.632, 23.446], [3.052, 9.172, 12.791], [6.245, 2.189, 23.392], [-1.04, 8.764, 19.033], [2.744, 2.187, 23.387], [0.995, 4.956, 21.629], [7.994, 2.235, 21.436], [4.495, 8.732, 23.016], [7.994, 8.733, 23.016], [0.776, 6.429, 17.774], [5.357, 8.41, 12.707], [6.31, 10.322, 17.267], [8.331, 2.524, 15.455], [10.22, 4.435, 12.294], [1.029, 10.353, 14.304], [7.821, 5.18, 11.747], [1.037, 1.253, 17.586], [6.209, 3.638, 19.606], [7.916, 6.376, 17.714], [1.209, 4.663, 14.661], [8.176, 8.013, 15.102], [3.861, 3.948, 12.948], [4.73, 2.47, 15.389]]}, "run_times": ["melt and quench of 2 cells with the learned potential PET-MAD, 64 runs (158 atoms): 1,939 to 5,186 s each on 4 vCPUs (AMD EPYC, Intel Xeon).", "r²SCAN relaxation, 123 runs (158 atoms): 122 to 1,612 s each on 16 vCPUs (AMD EPYC, Intel Xeon).", "HSE06 single point, 4 runs (158 atoms): 371 to 1,193 s each on 16 vCPUs (AMD EPYC, Intel Xeon)."]}